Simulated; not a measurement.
{"formula": "BaCaCuF6", "space_group": "Imma", "property": "band gap", "method": {"name": "HSE06, without phonons or spin–orbit coupling", "program": "dft", "known_error": "In our tests on 44 magnetic insulators of 3d metals, HSE06 missed the measured gap, mostly an edge of absorption, by 0.7 eV on average, and was usually too wide."}, "notes": ["Excitations within a partly filled d shell can absorb light far below this gap.", "Coordinates of k are in the reciprocal axes of the conventional cell.", "The remaining notes are on the crystal's structure and ground state.", "r²SCAN can choose the wrong magnetic order, or give one to a crystal that really has none."], "structure": {"cell": {"a": 7.209, "b": 7.352, "c": 9.963}, "sites": [["Ba", "4e", 0, 0.25, 0.664], ["Ca", "4c", 0.25, 0.25, 0.25], ["Cu", "4a", 0, 0, 0], ["F", "4e", 0, 0.25, 0.1148], ["F", "4e", 0, 0.25, 0.3924], ["F", "16j", 0.1893, 0.0507, 0.868]], "relaxed_in": "r²SCAN", "starting_structure": "a calculated one from the Alexandria database"}, "values": {"band_gap_eV": 4.74, "gap_type": "indirect", "valence_top_at": "Γ", "conduction_bottom_at": "zone-boundary point k = (0, 0.5, 0.5)", "least_direct_gap_eV": 4.78, "least_direct_gap_at": "Γ", "sizes_of_the_largest_moments_within_atomic_spheres_μB": {"Cu": 0.83}}, "ground_state": {"method": "r²SCAN", "program": "dft", "energy_above_hull_meV_per_atom": 69, "band_gap_eV": 1.34, "magnetic_order": "antiferromagnetic"}, "run_times": {"this_property": ["HSE06 single point with band energies (18 atoms, 3×3×3 k-mesh, bands at 6 k-points, spin-polarised): 46 s on 16 vCPUs (AMD EPYC)."]}}